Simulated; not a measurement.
{"formula": "Sr2Rh3Ir", "space_group": "R-3m", "property": "surface energy and work function", "of": {"face": "(0 0 0 1)", "terminations": ["Ir, with Sr at 0.54 Å beneath it as cut", "Sr, with 3 Rh at 1.64 Å beneath it as cut"]}, "method": {"name": "r²SCAN on a slab", "program": "dft", "known_error": "In our r²SCAN tests on four faces of Fe and Ni, work functions were 0.25 to 1.0 eV too low, and Fe's mean surface energy matched measurement; other magnets' are untested."}, "notes": ["The slab was started in the crystal's magnetic order, and no other was tried at the face.", "The surface stress is rough: in our test on one face of a metal, it went from 0.8 to 1.9 N/m with the mesh and the thickness.", "The moments are sizes, for each element's outermost atoms, however deep those lie. Each is within a sphere whose radius is about 0.4 of its atom's shortest bond, so a change in that bond at the face changes the value by that alone.", "The cut breaks 23.0 Sr–Rh (3.15 Å), 11.5 Rh–Ir (2.70 Å), 11.5 Sr–Ir (3.22 Å) and 11.5 Sr–Sr (3.35 Å) bonds per nm², for the two new faces together.", "The slab's two sides differ, so its energy and stress are their means, and any pair of numbers is in the order of the terminations.", "The slab is bare and stoichiometric. A learned potential (PET-OMat) chose its cut and starting positions, from which r²SCAN relaxed it, with its middle held. A reconstruction may have been missed, and no other thickness was tried.", "The values leave out spin–orbit coupling.", "The remaining notes are on the crystal's structure and ground state.", "The magnetic orders were compared without spin–orbit coupling, which is strong on Ir, and can change which is lowest."], "caution": "The crystal's structure or ground state is in some doubt; see the notes after the results.", "values": {"mean_surface_energy_J_per_m2": 1.37, "work_function_eV": [3.03, 1.73], "mean_tensile_surface_stress_averaged_over_directions_N_per_m": 2.1, "outer_atoms_move_out_from_slab_middle_A": [{"Ir": -0.31}, {"Sr": -0.01}], "moment_within_spheres_of_topmost_atoms_μB": [{"Ir": 0.68}, {"Ir": 0.06}], "their_moment_within_spheres_in_the_crystal_μB": [{"Ir": 0.34}, {"Ir": 0.34}]}, "structure": {"cell": {"a": 5.49, "c": 13.092}, "sites": [["Sr", "6c", 0, 0, 0.3744], ["Rh", "9d", 0.5, 0, 0.5], ["Ir", "3a", 0, 0, 0]], "relaxed_in": "r²SCAN", "starting_structure": "a calculated one from the Alexandria database", "slab": {"atoms": 18, "thickness_A": 13.1, "surface_cell": {"a": 5.49, "b": 5.49, "gamma": 120.0}}}, "ground_state": {"method": "r²SCAN", "program": "dft", "energy_above_hull_meV_per_atom": 7, "magnetic_order": "ferromagnetic", "kind_of_order_is_decided_in_this_method": false}, "notes_on_the_results": {"notes": ["Another cut of this face gives 1.31 J/m².", "The remaining notes are on the crystal's structure and ground state.", "The magnetic order is undecided, since the lowest states are too close to rank with confidence. DFT often gives a metal weak moments that the real one lacks, so this one's may not be real.", "Spin–orbit coupling takes the ground state's largest spin moment from 0.35 to 0.24 μB."]}, "run_times": {"this_property": ["The learned potential PET-OMat, first guess at the structure, which DFT may not use (6 atoms): 12 s on 4 vCPUs (AMD EPYC).", "The learned potential PET-OMat, screening and relaxations of candidate slabs, 3 runs (at most 96 atoms): from 32 s (1 face) to 2.2 min (12 faces) on 16 vCPUs, summing to 3.7 min.", "r²SCAN relaxation in a fixed cell, 9 runs (spin-polarised, cell with vacuum): from 75 s (18 atoms, 49 k-points, 4 steps) to 9.9 min (36 atoms, 28 k-points, 10 steps) on 16 vCPUs (Intel Xeon), summing to 39 min.", "r²SCAN single point, 14 runs: from 20 s (6 atoms, 1,500 k-points, spin-polarised) to 5.0 min (36 atoms, 60 k-points, spin-polarised, cell with vacuum) on 16 vCPUs, summing to 36 min.", "r²SCAN single point (6 atoms, 1,870 k-points): 2.2 min on 4 vCPUs (Intel Xeon).", "Together these used 21 vCPU-hours.", "These runs were for 7 cuts of its faces together."]}}